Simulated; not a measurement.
{"formula": "CsTlPbF4", "space_group": "I4mm", "property": "Bader charges", "method": {"name": "r²SCAN, with Bader's analysis of the density", "program": "our DFT code", "known_error": "In our tests on over 100 crystals, our DFT code's and VASP's mean charges of an element differed by 0.01 e in the median, and by about 0.3 e at most, in perchlorates, where our DFT code's match a calculation with all the electrons."}, "notes": ["A Bader charge is not an oxidation state: in a salt it's usually smaller, and in an alloy it also counts how the atoms share the space.", "Our own script averages the atoms' charges, and gives any maximum of the density on a bond between two like atoms of a non-metal or metalloid to those atoms.", "The values leave out spin–orbit coupling.", "The remaining notes are on the crystal's structure and ground state.", "Without spin–orbit coupling, the gap in r²SCAN of a halide of Tl or Pb is typically about 10% too narrow.", "With spin–orbit coupling a gap in r²SCAN is usually too narrow, so it needn't be nearer the real one than the gap without."], "structure": {"cell": {"a": 4.782, "c": 14.437}, "sites": [["Cs", "2a", 0, 0, 0], ["Tl", "2a", 0, 0, 0.2947], ["Pb", "2a", 0, 0, 0.6492], ["F", "2a", 0, 0, 0.4641], ["F", "2a", 0, 0, 0.8065], ["F", "4b", 0, 0.5, 0.1592]], "relaxed_in": "r²SCAN", "starting_structure": "a calculated one from the Alexandria database"}, "values": {"mean_charges_e": {"Cs": 0.91, "Tl": 0.85, "Pb": 1.56, "F": -0.83}, "mean_basin_volumes_Å3": {"Cs": 37.8, "Tl": 33.2, "Pb": 20.8, "F": 17.7}}, "ground_state": {"method": "r²SCAN", "program": "our DFT code", "energy_above_hull_meV_per_atom": 70, "magnetic_order": "none"}, "run_times": {"this_property": ["Our DFT code, r²SCAN single point with Bader charges (7 atoms, 243 k-points): 15 s on 4 vCPUs (Intel Xeon)."]}}